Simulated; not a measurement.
{"formula": "HfZrTiNi2Pd2As4", "space_group": "Pm", "property": "relaxed structure and formation energy", "method": {"name": "r²SCAN", "program": "dft", "known_error": "On compounds other than oxides and halides in our tests, it missed measured formation enthalpies by 0.06 eV per atom and volumes by 1.6% on average. Its competing phases and elements may have used any of our builds. Put on one zero, their energies agreed within 0.13 meV per atom in nine of ten, but about one magnetic run in fifty ended in another state."}, "notes": ["A learned potential took the relaxation's first steps, and DFT finished it. No distortion of lower symmetry was looked for, except any that an order of spins or orbitals brings, so the crystal may be unstable against one.", "The values with spin–orbit coupling rest on a further run, with no atom moved. All the others leave it out.", "The hull is built from a list of measured and predicted phases of these elements, in the same method. Most of those were relaxed by a learned potential and then loosely by DFT, which in a few left the potential's cell as it was.", "In our tests the cohesive energies of 22 transition metals missed by 0.4 eV per atom on average, and a compound carries its elements' errors in proportion.", "The states at the Fermi level are averaged over about 0.1 eV.", "A label such as Ni1 counts that element's sites, in the structure's order.", "The formation energy is relative to hcp Hf, ω-Zr (lower in r²SCAN than its usual form), ω-Ti (lower in r²SCAN than its usual form), ferromagnetic fcc Ni, fcc Pd (ferromagnetic in r²SCAN, unlike the real metal; the moments lower that metal by about 10 meV per Pd atom) and black As (not its usual form).", "Our list of phases has no other structure of this formula, so none was compared."], "structure": {"cell": {"a": 6.441, "b": 3.826, "c": 7.366, "beta": 90.76}, "sites": [["Hf", "1a", 0, 0, 0], ["Zr", "1b", 0.0753, 0.5, 0.6112], ["Ti", "1a", 0.5111, 0, 0.1249], ["Ni", "1a", 0.9139, 0, 0.3582], ["Ni", "1b", 0.1556, 0.5, 0.2477], ["Pd", "1a", 0.3957, 0, 0.7342], ["Pd", "1b", 0.6942, 0.5, 0.871], ["As", "1a", 0.2976, 0, 0.4048], ["As", "1a", 0.7852, 0, 0.6614], ["As", "1b", 0.2932, 0.5, 0.9499], ["As", "1b", 0.7758, 0.5, 0.2144]], "relaxed_in": "r²SCAN", "before_relaxation": {"source": "a calculated one from the Open Quantum Materials Database", "space_group": "Pm", "cell": {"a": 6.442, "b": 3.848, "c": 7.428, "beta": 90.66}, "sites": [["Hf", "1a", 0, 0, 0], ["Zr", "1b", 0.0757, 0.5, 0.6143], ["Ti", "1a", 0.5114, 0, 0.1257], ["Ni", "1a", 0.9144, 0, 0.3596], ["Ni", "1b", 0.161, 0.5, 0.2497], ["Pd", "1a", 0.3949, 0, 0.7375], ["Pd", "1b", 0.6946, 0.5, 0.872], ["As", "1a", 0.3032, 0, 0.4083], ["As", "1a", 0.7825, 0, 0.6613], ["As", "1b", 0.2945, 0.5, 0.9517], ["As", "1b", 0.775, 0.5, 0.2163]]}}, "values": {"formation_energy_eV_per_atom": -0.834, "energy_above_hull_meV_per_atom": 9, "cohesive_energy_eV_per_atom": 4.99, "band_gap_eV": 0.0, "states_at_fermi_level_per_eV_per_atom": 0.13, "unenhanced_sommerfeld_coefficient_mJ_per_K2_per_mol_of_atoms": 0.3, "density_g_per_cm3": 8.67, "volume_Å3_per_atom": 16.5, "magnetic_order": "none", "formation_energy_with_spin_orbit_eV_per_atom": -0.832, "band_gap_with_spin_orbit_eV": 0.0, "states_at_fermi_level_with_spin_orbit_per_eV_per_atom": 0.13, "dimensions_of_bonding": 3, "is_polar": true, "nearest_neighbours_Å": {"Ni–As": 2.36, "Ti–As": 2.49, "Pd–As": 2.5, "Hf–Ni": 2.7, "Zr–As": 2.7}, "neighbours": {"Hf": "3 Ni (1 at 2.70 and 2 at 2.82 Å), 5 As (2 at 2.72, 1 at 2.84 and 2 at 2.88 Å), 3 Pd (2 at 2.90 and 1 at 3.23 Å), 2 Ti at 3.29 and 3.41 Å and 2 Zr at 3.48 Å [1 more As at 3.52 Å]", "Zr": "5 As (2 at 2.70, 2 at 2.84 and 1 at 2.85 Å), 3 Ni (1 at 2.73 and 2 at 2.86 Å), 3 Pd (2 at 2.95 and 1 at 3.13 Å) and 2 Hf at 3.48 Å [1 more As at 3.48 Å]", "Ti": "5 As (1 at 2.49, 2 at 2.64 and 2 at 2.69 Å), 3 Pd (2 at 2.93 and 1 at 2.96 Å), 3 Ni (1 at 3.09 and 2 at 3.13 Å) and 2 Hf at 3.29 and 3.41 Å", "Ni1": "4 As (2 at 2.36, 1 at 2.39 and 1 at 2.49 Å), 2 Ni at 2.60 Å, 1 Hf at 2.70 Å, 2 Zr at 2.86 Å and 1 Ti at 3.09 Å [NiAs₄ tetrahedron, angles 103 to 115°]", "Ni2": "4 As (1 at 2.38, 2 at 2.41 and 1 at 2.46 Å), 2 Ni at 2.60 Å, 1 Zr at 2.73 Å, 2 Hf at 2.82 Å and 2 Ti at 3.13 Å [NiAs₄ tetrahedron, angles 105 to 115°]", "Pd1": "4 As (1 at 2.50, 1 at 2.57 and 2 at 2.58 Å), 2 Pd at 2.88 Å, 2 Zr at 2.95 Å, 1 Ti at 2.96 Å and 1 Hf at 3.23 Å", "Pd2": "4 As (2 at 2.53, 1 at 2.58 and 1 at 2.65 Å), 2 Pd at 2.88 Å, 2 Hf at 2.90 Å, 2 Ti at 2.93 Å and 1 Zr at 3.13 Å", "As1": "3 Ni (2 at 2.41 and 1 at 2.49 Å), 1 Ti at 2.49 Å, 1 Pd at 2.50 Å and 2 Zr at 2.84 Å", "As2": "1 Ni at 2.39 Å, 3 Pd (2 at 2.53 and 1 at 2.57 Å), 2 Zr at 2.70 Å and 1 Hf at 2.84 Å", "As3": "1 Ni at 2.38 Å, 3 Pd (2 at 2.58 and 1 at 2.65 Å), 2 Ti at 2.69 Å, 2 Hf at 2.72 Å and 1 Zr at 2.85 Å", "As4": "3 Ni (2 at 2.36 and 1 at 2.46 Å), 1 Pd at 2.58 Å, 2 Ti at 2.64 Å and 2 Hf at 2.88 Å"}, "shortest_distances_of_other_pairs_Å": {"Hf–Hf": 3.83, "Zr–Zr": 3.83, "Ti–Ti": 3.83}, "lowest_mixture_of_other_formulas": [{"formula": "Ti3Ni4As4", "space_group": "Pm", "share_of_atoms": 0.333, "formation_energy_eV_per_atom": -0.76, "structure_is_from": "OQMD"}, {"formula": "Hf3Pd4As4", "space_group": "Pm", "share_of_atoms": 0.323, "formation_energy_eV_per_atom": -0.847, "structure_is_from": "OQMD"}, {"formula": "Zr2Ni3As3", "space_group": "Pnma", "share_of_atoms": 0.162, "formation_energy_eV_per_atom": -0.861, "structure_is_from": "OQMD"}, {"formula": "Zr3Pd4As4", "space_group": "Pm", "share_of_atoms": 0.153, "formation_energy_eV_per_atom": -0.934, "structure_is_from": "OQMD"}, {"formula": "ZrAs", "space_group": "P6_3/mmc", "share_of_atoms": 0.017, "formation_energy_eV_per_atom": -1.332, "structure_is_from": "the Materials Project"}, {"formula": "HfPd3", "space_group": "P6_3/mmc", "share_of_atoms": 0.011, "formation_energy_eV_per_atom": -0.881, "structure_is_from": "the Materials Project"}], "energy_above_that_mixture_meV_per_atom": 9}, "notes_on_the_results": {"notes": ["Through its 5 As, Hf shares edges with 2 Hf, 2 Zr, 2 Ti, 3 Ni and 3 Pd, and corners with 4 Ti, 3 Ni and 5 Pd. Through its 5 As, Zr shares edges with 2 Hf, 2 Zr, 3 Ni and 3 Pd, and corners with 4 Ti, 3 Ni and 5 Pd. Through its 5 As, Ti shares edges with 2 Hf, 2 Ti, 3 Ni and 3 Pd, and corners with 4 Hf, 4 Zr, 5 Ni and 3 Pd. Through its 4 As, Ni1 shares edges with 1 Hf, 2 Zr, 1 Ti and 2 Ni, and corners with 3 Hf, 3 Ti, 2 Ni (Ni–As–Ni 109°) and 6 Pd. Through its 4 As, Ni2 shares edges with 2 Hf, 1 Zr, 2 Ti and 2 Ni, and corners with 3 Zr, 2 Ti, 2 Ni (Ni–As–Ni 105°) and 6 Pd. Through its 4 As, Pd1 shares edges with 1 Hf, 2 Zr, 1 Ti and 2 Pd, and corners with 3 Hf, 2 Zr, 3 Ti, 6 Ni and 2 Pd (Pd–As–Pd 96°). Through its 4 As, Pd2 shares edges with 2 Hf, 1 Zr, 2 Ti and 2 Pd, and corners with 2 Hf, 3 Zr, 6 Ni and 2 Pd (Pd–As–Pd 98°).", "No lower state came from starting with parallel or opposed spins.", "It has no gap, as the valence and conduction bands overlap, by at least 0.21 eV.", "With spin–orbit coupling it has no gap, as the valence and conduction bands overlap by at least 0.18 eV. Without it there is none, as they overlap by at least 0.21 eV. The two overlaps come from different k-points, so a change in them needn't all be the coupling's."]}, "run_times": {"relaxation_and_ground_state": ["The learned potential PET-OMat, first guess at the structure, which DFT may not use (11 atoms): 11 s on 4 vCPUs (AMD EPYC).", "r²SCAN single point, 4 runs (11 atoms): from 31 s (54 k-points, spin-polarised) to 36 s (192 k-points, light settings) on 4 vCPUs (AMD EPYC), summing to 2.2 min.", "r²SCAN single point, 8 runs: from 16 s (11 atoms, 192 k-points, spin-polarised, light settings) to 54 s (22 atoms, 96 k-points, spin-polarised, light settings) on 16 vCPUs (AMD EPYC), summing to 4.5 min.", "r²SCAN relaxation (11 atoms, 210 k-points, 6 steps): 53 s on 16 vCPUs (Intel Xeon).", "r²SCAN single point with band energies, 4 runs (11 atoms, 240 k-points): from 19 s (bands at 40 k-points) to 1.7 min (bands at 1,148 k-points) on 16 vCPUs (AMD EPYC), summing to 2.9 min.", "r²SCAN single point with density of states (11 atoms, 96 k-points, 768-point k-mesh for the density of states): 27 s on 16 vCPUs (AMD EPYC).", "r²SCAN+SOC single point with density of states (11 atoms, 96 k-points, 768-point k-mesh for the density of states): 1.9 min on 16 vCPUs (AMD EPYC).", "r²SCAN+SOC single point with band energies (11 atoms, 96 k-points, bands at 16 k-points): 36 s on 16 vCPUs (AMD EPYC).", "Together these used 3.2 vCPU-hours."]}}